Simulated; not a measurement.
{"formula": "Fe2Ni6Rh", "space_group": "C2/m", "property": "Bader charges", "method": {"name": "r²SCAN, with Bader's analysis of the density", "program": "our DFT code", "known_error": "In our tests on over 100 crystals, our DFT code's and VASP's mean charges of an element differed by 0.01 e in the median, and by about 0.3 e at most, in perchlorates, where our DFT code's match a calculation with all the electrons."}, "notes": ["Sites are numbered by element in the order of the structure's list, and are given only where an element's atoms differ by 0.05 e or more.", "A Bader charge is not an oxidation state: in a salt it's usually smaller, and in an alloy it also counts how the atoms share the space.", "Our own script averages the atoms' charges, and gives any maximum of the density on a bond between two like atoms of a non-metal or metalloid to those atoms.", "Electrons between the atoms, as in an electride, count as an atom's unless the density has a maximum there.", "The remaining notes are on the crystal's structure and ground state.", "r²SCAN puts the magnetic metals Cr, Fe and Co too low in energy beside many of their compounds, so one that has been made can seem unstable, most of all where that element is among its competing phases.", "r²SCAN can give a metal moments that are too large, or that the real one lacks, and can choose the wrong order."], "caution": "The crystal's structure or ground state is in some doubt; see the notes after the results.", "values": {"mean_charges_e": {"Fe": 0.54, "Ni": -0.1, "Rh": -0.5}, "charges_of_unlike_sites_e": {"Ni1": -0.1, "Ni2": -0.07, "Ni3": -0.12}, "mean_basin_volumes_Å3": {"Fe": 10.1, "Ni": 11.0, "Rh": 14.8}}, "structure": {"cell": {"a": 8.013, "b": 3.548, "c": 7.552, "beta": 109.14}, "sites": [["Fe", "4i", 0.3276, 0, 0.7699], ["Ni", "4i", 0.0005, 0, 0.6616], ["Ni", "4i", 0.3344, 0, 0.1152], ["Ni", "4i", 0.3349, 0, 0.4475], ["Rh", "2a", 0, 0, 0]], "relaxed_in": "r²SCAN", "starting_structure": "a calculated one from the Alexandria database"}, "ground_state": {"method": "r²SCAN", "program": "our DFT code", "energy_above_hull_meV_per_atom": 38, "magnetic_order": "ferromagnetic"}, "notes_on_the_results": {"notes": ["The remaining notes are on the crystal's structure and ground state.", "The ground state leaves out spin–orbit coupling, which is strong on Rh, and can change or remove the moments, and with them the order and any gap."]}, "run_times": {"this_property": ["Our DFT code, r²SCAN single point with Bader charges (9 atoms, 864 k-points, spin-polarised): 76 s on 16 vCPUs (AMD EPYC)."]}}